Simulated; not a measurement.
{"title": "C in place of As, by its depth in GaAs(110), strained by −3.0% in its plane", "sort": "surface segregation", "process": "epitaxy on GaAs from the vapour, or its doping, pretreatment or contamination", "equation": "C (deep) + As (shallow) → C (shallow) + As (deep)", "surface": "GaAs(110), strained by −3.0% in its plane: unreconstructed, and the face of cleavage rather than the usual one of growth. It is clean.", "series": [{"series": "surface segregation, as the strain changes (dopant: C; its sublattice: anion sites; crystal: GaAs; face: (110); cover: none)", "what_changes": "the strain", "here": "strained by −3.0% in its plane"}, {"series": "surface segregation, as the face changes (dopant: C; its sublattice: anion sites; crystal: GaAs; cover: none; strain: strained by −3.0% in its plane)", "what_changes": "the face", "here": "(110)"}, {"series": "surface segregation, as the dopant changes (its sublattice: anion sites; crystal: GaAs; face: (110); cover: none; strain: strained by −3.0% in its plane)", "what_changes": "the dopant", "here": "C"}], "method": {"slab": "The slab has 9 atomic layers, and was built, before its strain, at the bulk's r²SCAN+rVV10 lattice constants. Its lowest layer is held, as is the underside's ending of H. The top's reconstruction and cover were chosen, and weren't tested against others. The dopant was relaxed from the lattice's sites. No other form, such as an interstitial, was searched for. For this record DFT relaxed all but the 24 held atoms of the slab's 120 (Ga₅₄As₅₃CH₁₂), in a periodic cell of 11.62 by 10.96 Å at 90° (1.27 nm²) that is 30 Å high.", "dft": "Plane-wave PAW DFT in our DFT code, with a cutoff of 510 eV (around which the plane waves fade out), a 2×2 mesh of k-points shifted from Γ by 0.5 and 0.5 of a step, Gaussian smearing of 0.02 eV and a dipole correction. Structures were converged on r²SCAN+rVV10's own forces, to 0.03 eV/Å unless a doubt says otherwise, by our optimiser, in which a learned potential only chooses the next point. Each energy is then a single point with a search for lower electronic states, magnetic ones included. The values in HSE06-D3(BJ), rev-vdW-DF2 and RPBE are such single points on r²SCAN+rVV10's structures, and not those methods' own minima or saddles. RPBE has no dispersion term, so can put a state that dispersion binds, as it does a large adsorbed molecule, far too high.", "search": "Each slab was relaxed by DFT from the built lattice, with no search for rebuilt forms, so a lower form may exist.", "warnings": "The optimiser's points go through the program's interface for dynamics, which can warn of a trajectory's energy whenever the search jumps to an unrelated structure. A real change of electronic state at a given structure shows against its single point, and is then listed as a doubt."}, "known_errors": ["This sort of step missed our check against measurements. Against 6 measured segregation enthalpies on Si(001) and Ge(001), r²SCAN+rVV10 was off by 0.29 eV on average (53% of their mean size), and too low in 4. On the same structures the error was 0.30 eV (53%) in HSE06-D3(BJ), 0.26 eV (47%) in rev-vdW-DF2, 0.28 eV (51%) in RPBE. Of 9 differences over 0.3 eV between those cases, r²SCAN+rVV10 had the right sign in 8, and was off by 0.39 eV (72%) on average. The references are all one laboratory's, from growth that may not have reached equilibrium, and no compound was checked.", "On our structures, mostly of non-metals, VASP's single points repeated 133 of r²SCAN+rVV10's barriers to 0.008 eV on average (1% of their mean size), and 159 reaction energies to 0.012 eV (1%). A finer k-mesh moved such values by under 0.01 eV on average (under 1%), and by 0.17 eV at most.", "Segregation energies can depend more on the k-mesh than that average, where the dopant gives a carrier. A dopant can also give its carrier to the surface's own states, and its energy then needn't have levelled off by the deep reference's layer.", "Energies are electronic ones, extrapolated to no smearing, with no zero-point, thermal or entropy terms and no spin–orbit coupling. They hold for this slab and coverage, and the slab's size wasn't varied for this case."], "values": [{"quantity": "segregation energy to the top atomic layer", "definition": "The neutral slab's energy with the C atom there, less that with it in the sixth atomic layer, so it's negative where the shallower site is favoured. There is one C atom to 127 Å² of the face, so neither state is the dilute bulk's.", "eV": {"r²SCAN+rVV10": 0.51, "HSE06-D3(BJ)": 0.26, "rev-vdW-DF2": 0.87, "RPBE": 0.79}, "agreement": "The slab's 3 methods with dispersion agree on the sign, and span 0.61 eV, or 120% of r²SCAN+rVV10's value. RPBE, without dispersion, has the same sign as r²SCAN+rVV10."}, {"quantity": "segregation energy to the second atomic layer", "definition": "As for the value before, at this site.", "eV": {"r²SCAN+rVV10": -0.08, "HSE06-D3(BJ)": -0.1, "rev-vdW-DF2": -0.02, "RPBE": -0.05}, "agreement": "The slab's 3 methods with dispersion agree on the sign, and span 0.08 eV. RPBE, without dispersion, has the same sign as r²SCAN+rVV10."}, {"quantity": "segregation energy to the third atomic layer", "definition": "As for the value before, at this site.", "eV": {"r²SCAN+rVV10": 0.17, "HSE06-D3(BJ)": 0.17, "rev-vdW-DF2": 0.18, "RPBE": 0.2}, "agreement": "The slab's 3 methods with dispersion agree on the sign, and span 0.01 eV, or 6% of r²SCAN+rVV10's value. RPBE, without dispersion, has the same sign as r²SCAN+rVV10."}, {"quantity": "segregation energy to the fourth atomic layer", "definition": "As for the value before, at this site.", "eV": {"r²SCAN+rVV10": -0.03, "HSE06-D3(BJ)": -0.04, "rev-vdW-DF2": -0.03, "RPBE": -0.03}, "agreement": "The slab's 3 methods with dispersion agree on the sign, and span 0.01 eV."}], "notes": ["HSE06-D3(BJ)'s values are less sure, since the program warned of the state “C in the second atomic layer”, the state “C in the third atomic layer”, the state “C in the fourth atomic layer” and the state “C in the sixth atomic layer” (gap may close).", "In HSE06-D3(BJ) the atoms' moments differ much from r²SCAN+rVV10's in the state “C in the second atomic layer”, the state “C in the third atomic layer”, the state “C in the fourth atomic layer” and the state “C in the sixth atomic layer”."], "states": {"about": "All of these are r²SCAN+rVV10's, unless a key names another method. An atom's number is its place in the cell, and a bonded neighbour is any atom within about 1.3 times the sum of the covalent radii, which at a saddle can be a mere contact. Atoms' moments are Hirshfeld's. A slab's gap and edges are those of the whole thin slab at its k-points, surface states and underside included, so they aren't the material's own. Those points omit Γ, so they can overstate even the slab's gap, and serve only to compare states. The dipole is the whole cell's, and is positive where its positive end is on top.", "each": [{"state": "C in the top atomic layer", "formula": "Ga₅₄As₅₃CH₁₂", "forms_relaxed_by_dft": 1, "bonded_neighbours_Å": {"C4": "Ga7 1.94, Ga8 1.94, Ga16 1.99"}, "bader_charges_e": {"C4": -1.24}, "moments_muB": {"cell": 1.0, "C4": 0.64}, "gap_eV": {"r²SCAN+rVV10": 0.97, "HSE06-D3(BJ)": 1.37}, "band_edges_from_the_vacuum_eV": {"r²SCAN+rVV10": {"highest_filled": -5.06, "lowest_empty": -4.08}, "HSE06-D3(BJ)": {"highest_filled": -5.2, "lowest_empty": -3.83}}, "dipole_e_Å": -0.03, "positions_Å": "C4 1.94 4.16 23.01; Ga7 0.15 4.90 23.08; Ga8 3.72 4.90 23.08; Ga16 1.94 2.76 21.59"}, {"state": "C in the second atomic layer", "formula": "Ga₅₄As₅₃CH₁₂", "forms_relaxed_by_dft": 1, "bonded_neighbours_Å": {"C20": "Ga8 1.97, Ga22 2.01, Ga32 2.01, Ga23 2.01"}, "bader_charges_e": {"C20": -1.47}, "gap_eV": {"r²SCAN+rVV10": 0.0, "HSE06-D3(BJ)": 0.07}, "dipole_e_Å": -0.38, "positions_Å": "Ga8 3.89 5.37 22.75; C20 3.88 6.76 21.35; Ga22 2.25 7.91 21.52; Ga23 5.52 7.91 21.53; Ga32 3.88 5.63 19.69"}, {"state": "C in the third atomic layer", "formula": "Ga₅₄As₅₃CH₁₂", "forms_relaxed_by_dft": 1, "bonded_neighbours_Å": {"C28": "Ga31 2.01, Ga40 2.01, Ga32 2.01, Ga16 2.03"}, "bader_charges_e": {"C28": -1.45}, "gap_eV": {"r²SCAN+rVV10": 0.0, "HSE06-D3(BJ)": 0.07}, "dipole_e_Å": -0.27, "positions_Å": "Ga16 1.94 2.95 21.14; C28 1.94 4.03 19.43; Ga31 0.30 5.19 19.41; Ga32 3.58 5.19 19.41; Ga40 1.94 2.89 17.77"}, {"state": "C in the fourth atomic layer", "formula": "Ga₅₄As₅₃CH₁₂", "forms_relaxed_by_dft": 1, "bonded_neighbours_Å": {"C44": "Ga46 2.00, Ga47 2.01, Ga56 2.01, Ga32 2.01"}, "bader_charges_e": {"C44": -1.45}, "gap_eV": {"r²SCAN+rVV10": 0.0, "HSE06-D3(BJ)": 0.07}, "dipole_e_Å": -0.2, "positions_Å": "Ga32 3.88 5.63 19.04; C44 3.88 6.76 17.38; Ga46 2.24 7.92 17.42; Ga47 5.51 7.92 17.42; Ga56 3.88 5.63 15.72"}, {"state": "C in the sixth atomic layer", "formula": "Ga₅₄As₅₃CH₁₂", "forms_relaxed_by_dft": 1, "bonded_neighbours_Å": {"C68": "Ga70 2.00, Ga71 2.01, Ga56 2.01, Ga80 2.02"}, "bader_charges_e": {"C68": -1.45}, "gap_eV": {"r²SCAN+rVV10": 0.0, "HSE06-D3(BJ)": 0.08}, "dipole_e_Å": -0.02, "positions_Å": "Ga56 3.88 5.63 14.98; C68 3.87 6.75 13.32; Ga70 2.24 7.92 13.32; Ga71 5.51 7.91 13.32; Ga80 3.88 5.63 11.65"}]}, "run_times": ["r²SCAN+rVV10 relaxation in our DFT code, with the learned potential PET-MAD choosing the steps, 5 runs (120 atoms): 388 to 1,321 s each on 32 vCPUs (AMD EPYC, Intel Xeon).", "r²SCAN+rVV10 single point in our DFT code, with a search for lower electronic states, 5 runs (120 atoms): 284 to 744 s each on 32 vCPUs (AMD EPYC, Intel Xeon).", "rev-vdW-DF2 single point in our DFT code, with a search for lower electronic states, 5 runs (120 atoms): 159 to 281 s each on 32 vCPUs (AMD EPYC, Intel Xeon).", "RPBE single point in our DFT code, with a search for lower electronic states, 5 runs (120 atoms): 112 to 567 s each on 32 vCPUs (AMD EPYC, Intel Xeon).", "HSE06-D3(BJ) single point in our DFT code, with a search for lower electronic states, 5 runs (120 atoms): 35 to 40 s each on one H100."]}